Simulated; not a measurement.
{"property": "binding energies and charge levels of a defect pair", "host": "orthorhombic Si₂N₂O", "formula": "Si2N2O", "space_group": "Cmc2_1", "defect": "F on a site of O next to P on a site of Si", "symbol": "F_O–P_Si", "method": "The defects' values and the gaps are calculated by DFT, and not measured. The main ones are the hybrid HSE06's, with PBE0's and r²SCAN's beside them where those were obtained. The program is the DFT code, a plane-wave PAW code, at 420 eV, with one mean-value k-point in each supercell. In every functional the cell is held at r²SCAN's lattice, and the host's sites and the distances between them are r²SCAN's. At each charge r²SCAN relaxed many starts in the small cell (sites, bonds made or broken, spins and random moves), and the best of those in the main cell. HSE06 then relaxed the best few at the charges that might be stable, with further starts where a carrier might settle on one atom. PBE0, whose gap is wider, relaxed HSE06's lowest states again. Charged cells have Kumagai and Oba's correction (Phys. Rev. B 89, 195205), by our own code, with the static permittivity. Band edges are the perfect crystal's in the same functional, a hybrid's from a coarse mesh plus r²SCAN's change to a fine one, and they aren't shifted to the measured gap. As a check of the size, r²SCAN's lowest structures were relaxed again in the large cell. There is no spin–orbit coupling, dispersion term or vibrational energy. Each run's spin is collinear and fixed. Open shells with no net spin were tried only on dangling bonds in a covalent crystal, or where some moments had turned over by themselves. Holes on separate anions were mostly tried only with parallel spins, so their net spin is undecided.", "known_error": "Against 60 measured levels of pairs, most of them in Si and none a deep one in an oxide, this method's HSE06 missed by 0.09 eV on average and by at most 0.42, so close levels or spins may be in the wrong order, and 14 of the 60 came out metastable or at or beyond a band's edge. Against 18 measured binding energies HSE06 missed by 0.21 eV on average and by at most 0.74, nearly always binding too strongly. Other functionals' values weren't checked against measurements. Levels in wide-gap oxides and nitrides are probably less sure, since they move with the share of exact exchange. The large cell moved about 95% of r²SCAN's levels and bindings by 0.09 eV or less, though it tends to move a layered host's further. Searching 61 defects again, with three times the random moves, found a lower state in HSE06 for 5 of them, by 0.2 to 0.5 eV, and at 7 of 183 stable charges.", "definitions": "The two parts are nearest neighbours of their kinds of site, and an interstitial lies beside its partner or on an atom beside it. A binding energy is the separate parts' energy less the pair's, so it's positive where they attract. At a fixed charge the parts share it in the cheapest way that their counted states allow, which may leave a hole (h⁺) or an electron (e⁻) to the crystal. At a given Fermi level each has its own stable charge, and electrons come and go at that level. A neutral defect is the lowest of its neutral state and its charged ones with their carriers given to the crystal, at the band's edge or self-trapped. Each charge has the lowest sites, shape and spin that were found for it, so a level may join states on unlike sites. Levels are thermodynamic. Stable charges, structures and unlabelled values are HSE06's. A level at or just beyond an edge is of a localised state, and may lie inside the real gap, above all where HSE06's is too narrow. Another functional's values are for the same charges, from its own valence band, and may lie outside its own gap. They're left out where no such state was obtained in it, or its lowest isn't counted. A state isn't counted if a carrier has over 30% of its weight spread on the far half of the atoms, so shallow, hydrogen-like levels are missing, and such a donor or acceptor shows as charged across the gap. Nor is one in which the host breaks down at an extreme charge, by joining its anions with more holes than the parts bring or by further atoms leaving their sites, though most that have a milder charge's shape do count, as do most pairs with v_O at +2. Such states weren't searched in full. A state's energy is its cell's less the perfect cell's, with its electrons exchanged at the valence band's top and no reservoir for its atoms. Its nearest atoms are in Å from its middle. An atom's moment is the spin in its share of the cell, which can be a neighbour's dangling bond's. A small v is a vacancy.", "notes_with_values_in_HSE06_unless_they_name_another_method": ["Some of these results are doubtful; see the notes after them."], "band_gap_eV": {"HSE06": 6.61, "PBE0": 7.36, "r2SCAN": 5.61}, "binding_energies": {"at_fixed_charge": [{"reaction": "F_O(+1) + P_Si(+1) → F_O–P_Si(+2)", "binding_eV": {"HSE06": -1.3, "PBE0": -1.3, "r2SCAN": -1.29, "r2SCAN_in_the_large_cell": -1.27}}, {"reaction": "F_O(0) + P_Si(+1) → F_O–P_Si(+1)", "binding_eV": {"HSE06": 1.17, "r2SCAN": 1.22}}, {"reaction": "F_O(-1) + P_Si(+1) → F_O–P_Si(0)", "binding_eV": {"HSE06": 2.17, "PBE0": 2.18, "r2SCAN": 2.12, "r2SCAN_in_the_large_cell": 2.12}}, {"reaction": "F_O(-1) + P_Si(-1) → F_O–P_Si(-2)", "binding_eV": {"HSE06": 1.01, "PBE0": 1.01, "r2SCAN": 0.96, "r2SCAN_in_the_large_cell": 0.94}}, {"reaction": "F_O(-1) + P_Si(-3) → F_O–P_Si(-4)", "binding_eV": {"HSE06": 1.11, "PBE0": 1.11, "r2SCAN": 1.09, "r2SCAN_in_the_large_cell": 0.99}}], "by_fermi_level_in_HSE06": [{"fermi_level": "the valence band's top", "reaction": "F_O(+1) + P_Si(+1) → F_O–P_Si(+2)", "binding_eV": {"HSE06": -1.3}}, {"fermi_level": "mid-gap", "reaction": "F_O(+1) + P_Si(+1) + 2 e⁻ → F_O–P_Si(0)", "binding_eV": {"HSE06": 1.02}}, {"fermi_level": "the conduction band's bottom", "reaction": "F_O(-1) + P_Si(-3) → F_O–P_Si(-4)", "binding_eV": {"HSE06": 1.11}}], "between_neutral_defects_in_HSE06": {"binding_eV": {"HSE06": 4.32}, "with_their_carriers_in_the_crystal": []}, "further_apart_in_r2SCAN": {"charge": 2, "about": "Some pairings beyond nearest neighbours, on the nearest pair's kinds of site, each relaxed once at its spin, with no search. A negative energy means that it's bound more strongly.", "pairings": [{"sites_apart_Å": 3.34, "energy_above_the_nearest_pair_eV": {"r2SCAN": -0.58}}, {"sites_apart_Å": 3.69, "energy_above_the_nearest_pair_eV": {"r2SCAN": -0.64}}, {"sites_apart_Å": 3.69, "energy_above_the_nearest_pair_eV": {"r2SCAN": -0.61}}, {"sites_apart_Å": 3.76, "energy_above_the_nearest_pair_eV": {"r2SCAN": -0.66}}, {"sites_apart_Å": 4.0, "energy_above_the_nearest_pair_eV": {"r2SCAN": -0.68}}]}}, "stable_charges_in_HSE06": [2, 1, 0, -2, -4], "charge_transition_levels": [{"transition": "(+2/+1)", "above_valence_band_eV": {"HSE06": 2.05, "PBE0": 2.44, "r2SCAN": 1.26, "r2SCAN_in_the_large_cell": 1.28}, "below_conduction_band_in_HSE06_eV": 4.56}, {"transition": "(+1/0)", "above_valence_band_eV": {"HSE06": 2.25, "PBE0": 2.64, "r2SCAN": 1.67, "r2SCAN_in_the_large_cell": 1.67}, "below_conduction_band_in_HSE06_eV": 4.36}, {"transition": "(0/-2)", "above_valence_band_eV": {"HSE06": 5.27, "PBE0": 5.66, "r2SCAN": 4.54, "r2SCAN_in_the_large_cell": 4.56}, "below_conduction_band_in_HSE06_eV": 1.34}, {"transition": "(-2/-4)", "above_valence_band_eV": {"HSE06": 5.96, "PBE0": 6.36, "r2SCAN": 5.23, "r2SCAN_in_the_large_cell": 5.25}, "below_conduction_band_in_HSE06_eV": 0.64}], "levels_of_metastable_charges_between": [{"transition": "(0/-1)", "above_valence_band_eV": {"HSE06": 5.63, "r2SCAN": 4.83}, "below_conduction_band_in_HSE06_eV": 0.98}, {"transition": "(-1/-2)", "above_valence_band_eV": {"HSE06": 4.91, "r2SCAN": 4.26}, "below_conduction_band_in_HSE06_eV": 1.7}, {"transition": "(-2/-3)", "above_valence_band_eV": {"HSE06": 6.46, "r2SCAN": 5.56}, "below_conduction_band_in_HSE06_eV": 0.15}, {"transition": "(-3/-4)", "above_valence_band_eV": {"HSE06": 5.47, "r2SCAN": 4.89}, "below_conduction_band_in_HSE06_eV": 1.13}], "parts_alone": {"F_O": {"stable_charges_in_HSE06": [1, -1], "charge_transition_levels": [{"transition": "(+1/-1)", "above_valence_band_eV": {"HSE06": 3.88, "PBE0": 4.27, "r2SCAN": 3.17, "r2SCAN_in_the_large_cell": 3.17}, "below_conduction_band_in_HSE06_eV": 2.72}], "levels_of_metastable_charges_between": [{"transition": "(+1/0)", "above_valence_band_eV": {"HSE06": 4.51, "r2SCAN": 3.77}, "below_conduction_band_in_HSE06_eV": 2.1}, {"transition": "(0/-1)", "above_valence_band_eV": {"HSE06": 3.26, "r2SCAN": 2.57}, "below_conduction_band_in_HSE06_eV": 3.35}]}, "P_Si": {"stable_charges_in_HSE06": [1, -1, -3], "charge_transition_levels": [{"transition": "(+1/-1)", "above_valence_band_eV": {"HSE06": 4.68, "PBE0": 5.07, "r2SCAN": 3.96, "r2SCAN_in_the_large_cell": 3.97}, "below_conduction_band_in_HSE06_eV": 1.92}, {"transition": "(-1/-3)", "above_valence_band_eV": {"HSE06": 6.01, "PBE0": 6.41, "r2SCAN": 5.29, "r2SCAN_in_the_large_cell": 5.27}, "below_conduction_band_in_HSE06_eV": 0.59}], "levels_of_metastable_charges_between": [{"transition": "(+1/0)", "above_valence_band_eV": {"HSE06": 5.4, "r2SCAN": 4.61}, "below_conduction_band_in_HSE06_eV": 1.21}, {"transition": "(0/-1)", "above_valence_band_eV": {"HSE06": 3.97, "r2SCAN": 3.32}, "below_conduction_band_in_HSE06_eV": 2.64}, {"transition": "(-1/-2)", "above_valence_band_eV": {"HSE06": 6.38, "PBE0": 6.76, "r2SCAN": 5.57, "r2SCAN_in_the_large_cell": 5.59}, "below_conduction_band_in_HSE06_eV": 0.23}, {"transition": "(-2/-3)", "above_valence_band_eV": {"HSE06": 5.65, "PBE0": 6.05, "r2SCAN": 5.0, "r2SCAN_in_the_large_cell": 4.95}, "below_conduction_band_in_HSE06_eV": 0.95}]}}, "states": [{"method": "HSE06", "charge": 2, "stable_for_fermi_levels_eV": [0.0, 2.05], "net_spin_μB": 0, "structure": "One P lies on a 4-fold site of Si, with 3 N at 1.60 to 1.61 Å and 1 F at 1.61 Å. One F lies on a 2-fold site of O, with 1 P at 1.61 Å, 1 Si at 2.28 Å and 4 N at 2.51 to 2.92 Å. Those two atoms are 1.61 Å apart.", "energy_eV": {"HSE06": -360.904}, "of_which_Kumagai_Oba_correction_eV": 1.05, "nearest_atoms": ["P 0.78 -0.16 -0.11", "F -0.78 0.16 0.11", "N 1.01 -0.27 -1.69", "N 1.50 1.08 0.63", "N 0.98 -1.57 0.63", "Si -3.02 -0.19 -0.13"]}, {"method": "HSE06", "charge": 1, "stable_for_fermi_levels_eV": [2.05, 2.25], "net_spin_μB": 1, "structure": "One F lies on a 2-fold site of O, with 1 Si at 1.59 Å. One P lies between the sites, with 3 N at 1.63 to 1.65 Å. A 4-fold site of Si is empty, 1.76 Å from the F and 1.10 Å from the P. Those two atoms are 2.87 Å apart. Its largest moments, in μB, are 0.53 on P, 0.13 on N, 0.13 on N and 0.10 on N.", "energy_eV": {"HSE06": -358.857}, "of_which_Kumagai_Oba_correction_eV": 0.256, "nearest_atoms": ["F 1.50 0.28 0.20", "P -1.30 -0.23 -0.13", "Si 3.04 -0.05 -0.07", "N -1.16 1.17 0.70", "N -0.74 -1.54 0.68", "N -0.73 -0.20 -1.67"], "next_state_found": {"method": "HSE06", "higher_by_eV": {"HSE06": 0.14}, "net_spin_μB": 1, "structure": "One P lies on a 4-fold site of Si, with 3 N at 1.64 to 1.65 Å. One F lies 0.58 Å from a 2-fold site of O, with 1 Si at 1.60 Å. Those two atoms are 2.41 Å apart. Its largest moments, in μB, are 0.50 on P, 0.11 on N, 0.11 on N, 0.10 on F and 0.10 on N."}}, {"method": "HSE06", "charge": 0, "stable_for_fermi_levels_eV": [2.25, 5.27], "net_spin_μB": 0, "structure": "One F lies on a 2-fold site of O, with 1 Si at 1.58 Å. One P lies between the sites, with 3 N at 1.73 to 1.75 Å. A 4-fold site of Si is empty, 1.77 Å from the F and 1.44 Å from the P. Those two atoms are 3.21 Å apart.", "energy_eV": {"HSE06": -356.611}, "of_which_Kumagai_Oba_correction_eV": 0, "nearest_atoms": ["F 1.62 0.31 0.20", "P -1.52 -0.26 -0.14", "Si 3.14 -0.04 -0.07", "N -0.66 -0.19 -1.66", "N -0.69 -1.53 0.68", "N -1.05 1.18 0.70"], "next_state_found": {"method": "HSE06", "higher_by_eV": {"HSE06": 0.43}, "net_spin_μB": 0, "structure": "One P lies on a 4-fold site of Si, with 3 N at 1.71 to 1.76 Å. One F lies between the sites, with 1 Si at 1.61 Å. A 2-fold site of O is empty, 1.59 Å from the P and 1.13 Å from the F. Those two atoms are 2.51 Å apart."}}, {"method": "HSE06", "charge": -1, "stable_for_fermi_levels_eV": null, "net_spin_μB": 1, "structure": "One F lies on a 2-fold site of O, with 1 Si at 1.58 Å. One P lies between the sites, with 3 N at 1.74 to 2.13 Å and 1 Si at 2.49 Å. A 4-fold site of Si is empty, 1.79 Å from the F and 1.57 Å from the P. Those two atoms are 3.33 Å apart. Its largest moments, in μB, are 0.43 on P and 0.13 on N.", "energy_eV": {"HSE06": -350.983}, "of_which_Kumagai_Oba_correction_eV": 0.266}, {"method": "HSE06", "charge": -2, "stable_for_fermi_levels_eV": [5.27, 5.96], "net_spin_μB": 0, "structure": "One F lies on a 2-fold site of O, with 1 Si at 1.57 Å. One P lies between the sites, with 2 N at 1.77 to 1.80 Å and 1 Si at 2.25 Å. A 4-fold site of Si is empty, 1.80 Å from the F and 1.94 Å from the P. Those two atoms are 3.62 Å apart.", "energy_eV": {"HSE06": -346.072}, "of_which_Kumagai_Oba_correction_eV": 1.032, "nearest_atoms": ["F 1.76 0.33 0.03", "P -1.80 -0.27 0.28", "Si 3.25 -0.05 -0.31", "N -0.54 -1.54 0.47", "N -0.96 1.28 0.50", "N -0.20 -0.16 -2.19", "Si -1.38 0.95 2.13"], "next_state_found": {"method": "HSE06", "higher_by_eV": {"HSE06": 0.09}, "net_spin_μB": 0, "structure": "One F lies on a 2-fold site of O, with 1 Si at 1.57 Å. One P lies between the sites, with 2 N at 1.76 to 1.79 Å and 1 Si at 2.28 Å. A 4-fold site of Si is empty, 1.80 Å from the F and 1.79 Å from the P. Those two atoms are 3.53 Å apart."}}, {"method": "HSE06", "charge": -3, "stable_for_fermi_levels_eV": null, "net_spin_μB": 1, "structure": "One F lies between the sites, with 1 Si at 1.77 Å. One P lies between the sites, with 1 N at 1.77 Å and 1 Si at 2.23 Å. A 4-fold site of Si is empty, 2.54 Å from the F and 1.33 Å from the P. A 2-fold site of O is empty, 1.36 Å from the F and 1.17 Å from the P. The two empty sites are 1.62 Å apart. Those two atoms are 2.45 Å apart. Its largest moments, in μB, are 0.67 on P.", "energy_eV": {"HSE06": -339.617}, "of_which_Kumagai_Oba_correction_eV": 2.263}, {"method": "HSE06", "charge": -4, "stable_for_fermi_levels_eV": [5.96, 6.61], "net_spin_μB": 0, "structure": "One F lies 0.99 Å from a 2-fold site of O, with 1 Si at 1.68 Å. One P lies between the sites, with 1 N at 1.79 Å and 2 Si at 2.24 to 2.28 Å. A 4-fold site of Si is empty, 2.24 Å from the F and 2.44 Å from the P. Those two atoms are 2.97 Å apart.", "energy_eV": {"HSE06": -334.146}, "of_which_Kumagai_Oba_correction_eV": 3.975, "nearest_atoms": ["F 0.69 0.15 1.38", "P 0.49 0.07 -1.57", "Si 1.82 -0.19 0.20", "N -1.24 -0.39 -1.71", "N -1.42 -1.90 0.93", "N -2.33 1.07 0.95", "Si 1.76 -1.73 -2.15"]}], "search": {"charges_tried": [-6, -5, -4, -3, -2, -1, 0, 1, 2], "r2SCAN_relaxations_in_the_small_cell": 512, "r2SCAN_relaxations_in_the_main_cell": 58, "HSE06_relaxations": 22}, "host_crystal": {"lattice": "relaxed in r²SCAN", "primitive_cell_Å": ["0.0000 0.0000 4.8561", "4.4422 2.7507 0.0000", "-4.4422 2.7507 0.0000"], "atoms_Å": ["Si -2.8714 3.5795 4.8557", "Si 2.8714 1.9219 2.4276", "Si 2.8714 3.5795 4.8557", "Si -2.8714 1.9219 2.4276", "O 0.0000 1.1598 0.2482", "O 0.0000 4.3416 2.6763", "N -2.5025 3.4336 3.1812", "N 2.5025 2.0679 0.7531", "N 2.5025 3.4336 3.1812", "N -2.5025 2.0679 0.7531"], "static_permittivity_in_r2SCAN_xx_yy_zz": [5.3, 6.1, 6.4], "supercells": {"small": {"atoms": 80, "nearest_image_Å": 10.4}, "main": {"atoms": 160, "nearest_image_Å": 13.5, "matrix": [[-2, 2, 1], [-2, -2, -1], [0, -2, 1]], "k_point": [0.23, 0.27, -0.25]}, "large": {"atoms": 320, "nearest_image_Å": 17.2}}}, "notes_on_the_results": {"notes_with_values_in_HSE06_unless_they_name_another_method": ["F_O–P_Si(-4) has more electrons than such parts usually hold, near the conduction band, so some may be the host's own.", "F_O–P_Si(-4) has a charge correction of 4.0 eV, so its energy is less sure.", "F_O(0) has more of the host's atoms off their sites than at +1, so its further carriers may be held by the rearranged host as much as by the defect.", "As the cell gives it, F_O would also take the charge -2 within 0.3 eV of the conduction band. That isn't counted, as those electrons may be the host's own, and so may those of any level as near to that band.", "P_Si(-3) has more electrons than such parts usually hold, near the conduction band, so some may be the host's own.", "P_Si(-5) has a state in which atoms of the host have left their sites, which isn't counted, whether the host or a guest holds the further electrons. It would lie under the more positive charges for a Fermi level above 6.44 eV."]}, "run_times": ["search of many r²SCAN relaxations, four at a time, in the small cell, 13 runs (80 atoms): 569 to 1,530 s each on 16 vCPUs (AMD EPYC).", "r²SCAN relaxation, in the main cell, 64 runs: 28 to 272 s each on 8 vCPUs (AMD EPYC, Intel Xeon).", "HSE06 band edges, in the primitive cell (10 atoms): 25 s on 32 vCPUs (AMD EPYC).", "r²SCAN band edges, in the primitive cell, 2 runs (10 atoms): 5 to 22 s each on 32 vCPUs (AMD EPYC).", "HSE06 relaxation, in the main cell, 23 runs: 6 to 22 s each on one H100.", "r²SCAN relaxation, in the large cell, 6 runs: 4 to 8 s each on one H100.", "PBE0 relaxation, in the main cell, 6 runs: 5 to 7 s each on one H100.", "PBE0 band edges, in the primitive cell (10 atoms): 18 s on 32 vCPUs (AMD EPYC)."]}